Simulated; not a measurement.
{"formula": "GePH", "space_group": "Cmc2_1", "property": "relaxed structure and formation energy", "method": {"name": "r²SCAN+rVV10", "program": "dft", "known_error": "On layered crystals in our tests, it missed measured formation enthalpies by 0.08 eV per atom and volumes by 1.9% on average. Its competing phases and elements may have used any of our builds. Put on one zero, their energies agreed within 0.13 meV per atom in nine of ten, but about one magnetic run in fifty ended in another state."}, "notes": ["A learned potential took the relaxation's first steps, and DFT finished it. No distortion of lower symmetry was looked for, except any that an order of spins or orbitals brings, so the crystal may be unstable against one.", "The hull is built from a list of measured and predicted phases of these elements, in the same method. Most of those were relaxed by a learned potential and then loosely by DFT, which in a few left the potential's cell as it was.", "The formation energy leaves out zero-point energy, which matters with so much hydrogen.", "Our list of phases has no other structure of this formula, so none was compared.", "The gap in r²SCAN+rVV10 is typically 20 to 30% too narrow, by our tests."], "values": {"formation_energy_eV_per_atom": 0.051, "energy_above_hull_meV_per_atom": 72, "cohesive_energy_eV_per_atom": 3.26, "band_gap_eV": 1.56, "gap_is_direct": false, "least_direct_gap_eV": 1.69, "density_g_per_cm3": 3.36, "volume_Å3_per_atom": 17.23, "magnetic_order": "none", "dimensions_of_bonding": 2, "is_polar": true, "nearest_neighbours_Å": {"P–H": 1.42, "Ge–P": 2.41}, "neighbours": {"Ge": "3 P (2 at 2.41 and 1 at 2.43 Å) [GeP₃ trigonal pyramid]", "P": "1 H at 1.42 Å and 3 Ge (2 at 2.41 and 1 at 2.43 Å)", "H": "1 P at 1.42 Å"}, "shortest_distances_of_other_pairs_Å": {"Ge–Ge": 3.67}, "lowest_mixture_of_other_formulas": [{"formula": "GeP", "space_group": "C2/m", "share_of_atoms": 0.444, "formation_energy_eV_per_atom": -0.021, "structure_is_from": "the Materials Project"}, {"formula": "PH3", "space_group": "Pnma", "share_of_atoms": 0.444, "formation_energy_eV_per_atom": -0.027, "structure_is_from": "our own calculations"}, {"formula": "Ge", "share_of_atoms": 0.111}], "energy_above_that_mixture_meV_per_atom": 72}, "structure": {"cell": {"a": 3.669, "b": 11.372, "c": 4.955}, "sites": [["Ge", "4a", 0, 0.1241, 0], ["P", "4a", 0, 0.3154, 0.2179], ["H", "4a", 0, 0.4046, 0.0173]], "relaxed_in": "r²SCAN+rVV10", "before_relaxation": {"source": "a calculated one from the Alexandria database", "space_group": "Cmc2_1", "cell": {"a": 3.712, "b": 11.601, "c": 5.094}, "sites": [["Ge", "4a", 0, 0.1249, 0], ["P", "4a", 0, 0.3123, 0.2249], ["H", "4a", 0, 0.4014, 0.0307]]}}, "notes_on_the_results": {"notes": ["The strongest bonds, judged by their lengths, form layers, and the shortest contact between those is Ge–H at 3.10 Å. Between atoms other than H it is Ge–Ge at 3.76 Å.", "The formation energy is relative to diamond Ge, black P (measured enthalpies usually start from red P or else from white P, which lies higher) and H₂ molecules.", "No moments survive from a start with parallel spins.", "The band gap is indirect, from a point near k = (0.24, 0.03, 0) to Γ. The least direct gap lies at Γ. Here k is in the reciprocal axes of the conventional cell."]}, "run_times": {"relaxation_and_ground_state": ["The learned potential PET-MAD, first guess at the structure, which DFT may not use (6 atoms): 11 s on 4 vCPUs (AMD EPYC).", "r²SCAN+rVV10 single point (6 atoms, 96 k-points, spin-polarised): 6 s on 4 vCPUs (Intel Xeon).", "r²SCAN+rVV10 relaxation (6 atoms, 96 k-points, 9 steps): 14 s on 4 vCPUs (Intel Xeon).", "r²SCAN+rVV10 relaxation (6 atoms, 420 k-points, 7 steps): 4 s on 16 vCPUs (AMD EPYC).", "r²SCAN+rVV10 single point with band energies, 4 runs (6 atoms, 96 k-points): from 6 s (bands at 10 k-points) to 15 s (bands at 116 k-points) on 4 vCPUs (Intel Xeon), summing to 35 s.", "Together these used 5.5 vCPU-minutes."]}}